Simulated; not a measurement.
{"formula": "MoRh7", "space_group": "Fm-3m", "property": "orbital make-up of the electronic states", "method": {"name": "r²SCAN, with Löwdin's projections of the states", "program": "our DFT code", "known_error": "In our tests on 61 crystals, our DFT code and VASP agreed within 0.05 eV on a centre and 1 point on a share nine times in ten, but another choice of orbitals often changes a share by 10 to 60% of itself, and typically moves a centre by 0.1 eV, or by 0.3 for an early metal's d and 0.7 for a metal's p."}, "notes": ["Our DFT code projects the states on free atoms' orbitals, made orthogonal by Löwdin's method, and our own script averages over energy, so counts and shares are approximate.", "A shell's centre is the mean energy of the middle 80% of its filled states, over all its element's atoms, and its marks are the means around their 10% and 90% points. Its count includes its share of the bonds, so a formally empty shell has one too.", "Energies are from the Fermi level, and states are counted down to −12 eV, or −17 for Mo 4d. A shell may have gaps between its marks, so its centre is a mean and needn't be a level. Weight in a distant band can pull a mark far out, and the centre too.", "Densities of states are of both spins, and are converged to about 5%, except beside narrow peaks and in dips. Those at the Fermi level are averaged over about 0.1 eV, so beside a steep edge they take in its tail.", "The rest of the states lies in shells that aren't named, such as most elements' outer s, or in no orbital, as between the atoms. Most metals' empty p shells aren't projected on, so their neighbours' counts and shares take in part of that weight."], "structure": {"cell": {"a": 7.631}, "sites": [["Mo", "4a", 0, 0, 0], ["Rh", "4b", 0.5, 0.5, 0.5], ["Rh", "24d", 0, 0.25, 0.25]], "relaxed_in": "r²SCAN", "starting_structure": "a calculated one from the Alexandria database"}, "values": {"filled_shells": {"Mo 4d": {"electrons_per_atom": 5.0, "centre_eV": -3.37, "lower_mark_eV": -5.8, "upper_mark_eV": -0.6}, "Rh 4d": {"electrons_per_atom": 8.1, "centre_eV": -3.22, "lower_mark_eV": -5.6, "upper_mark_eV": -0.9}}, "states_at_the_fermi_level_per_eV_per_atom": 1.01, "mean_states_per_eV_per_atom_in_ranges_from_the_fermi_level": {"−1.5 to 0 eV": 1.09, "−0.3 to 0 eV": 0.93, "0 to 0.3 eV": 1.2, "0 to 1.5 eV": 1.12}, "shares_at_the_fermi_level_percent": {"Rh 4d": 83, "Mo 4d": 11, "the rest": 6}, "states_at_the_fermi_level_per_eV_per_atom_of_its_element": {"Mo 4d": 0.89, "Rh 4d": 0.96}}, "ground_state": {"method": "r²SCAN", "program": "our DFT code", "energy_above_hull_meV_per_atom": 56, "magnetic_order": "none"}, "notes_on_the_results": {"notes": ["Within 1.5 eV of the Fermi level the density of states, per eV and atom and averaged over about 0.1 eV, is highest (1.62) at +0.60 eV. Within 1.5 eV of the Fermi level it is lowest (0.64) at the upper end of that range."]}, "run_times": {"this_property": ["Our DFT code, r²SCAN single point with density of states (8 atoms, 8×8×8 k-mesh, 15×15×15 k-mesh for the density of states): 23 s on 4 vCPUs (AMD EPYC)."]}}